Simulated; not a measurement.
{"conductor": "W (bcc)", "space_group": "Im-3m (229)", "shape": "a free-standing (110) film", "atoms_in_the_bare_cut's_repeat": "W5", "nominal_thickness_nm_at_r²SCAN's_lattice": 1.12, "series": ["The (110) films of W (bcc)", "Conductors' bare films of about 1.15 nm in thickness"], "about": "The ballistic conductance counts the channels that are open along the current, with the atoms at rest. It's the most that this perfect periodic structure could pass, with ideal contacts, and isn't a resistivity: a real line conducts far less once it's longer than a mean free path, and roughness can scatter its surface's states most.", "method": "Plane-wave PAW DFT in VASP, in r²SCAN, PBEsol, RPBE and PBEsol+SOC, at 450 eV, with the datasets W_sv, about 15 Å of vacuum and no dipole correction. The structure is r²SCAN's, and in PBEsol and RPBE it's scaled evenly to that method's own bulk volume, without being relaxed again. PBEsol+SOC adds spin–orbit coupling to PBEsol's converged potential, without further self-consistency. The self-consistent run, which gives the work function, has a Gaussian smearing of 0.06 eV, and k-points that span 60 Å or more. In its fixed potential we took the bands and their slopes at 1008 k-points in r²SCAN, on a mesh that is 2 times as fine near the Fermi level. Our own script then continued each level linearly across its cell of that mesh, found the chemical potential at 300 K, and averaged the number of open channels over the electrons' energies. The bulk's values are calculated likewise, along the same direction. The nominal thickness is that of a layer that holds the conductor's atoms at the bulk's mean volume for an atom. The excess energy is at 0 K, over as much of the bulk crystal as its atoms make. 1 fΩ m² is 10⁻¹⁵ Ω m², and one quantum is 77.5 µS.", "structure_found_by": "It's a flat cut through the crystal. It keeps r²SCAN's bulk lattice along its plane, in the shortest repeat. PBEsol relaxed all its atoms, both as cut and from a shaken start with no symmetry. The shaken one ended no lower, to within 4 meV, so r²SCAN then relaxed the other. Longer repeats and other packings weren't searched, so it needn't be the lowest form, and a real film might reconstruct or break up. r²SCAN's relaxation has 0.1 eV of smearing, and k-points that span 40 Å or more. With those it also tried a start with parallel moments and one with mixed signs. No moment of 0.1 μB stayed that lowers the cell by 3 meV, so the final runs start with no spin.", "tests": "Our sums gave free electrons' exact conductance within 1% in one, two and three dimensions, but they can miscount at a node or a small gap, usually upwards, unless the mesh there is very fine. Several metals' bulk conductances are within about 1% of those that a second code, our DFT code, gave by another method, and CoSi's and CuAl2's within 3%. A finer mesh moved most tested bulks' by at most about 1%. In seven films, of Cu, Ru, Mo, NiAl, MoP, CoSi and NbAs, a cutoff of 600 eV, 5 Å more vacuum, denser k-points or a finer mesh for the bands moved r²SCAN's conductance by at most 1.1%, its excess energy by 0.4% and its work function by 0.03 eV (0.7%). ", "lab_check": "The conductance hasn't been checked against measurements. The work functions missed our check, on 24 clean faces of ten elements, in films of 1.5 nm or more, against Derry, Kern and Worth's recommended values (as arXiv:1902.07811 quotes them). On average r²SCAN's were 0.28 eV (5.9%) off, PBEsol's 0.20 eV (4.2%) and RPBE's 0.41 eV (8.7%), mostly too low, where our mark was 5%. Their changes between faces were 38 to 43% off, against a mark of 35%, though about 89% had the right sign.", "results": {"r²SCAN": {"ballistic_conductance_along": {"[1-1-1]": {"in_quanta_of_2e2_over_h_per_nm_of_width": 16.4, "per_area_of_the_cross_section_per_fOhm_m2": 1.13, "the_bulk's_per_fOhm_m2": 0.834, "over_the_bulk's": 1.36, "quanta_with_the_chemical_potential_shifted_by_eV": {"-0.2": 15.3, "-0.1": 15.4, "+0.1": 17.5, "+0.2": 18.8}, "conductivity_over_the_bulk's_if_all_states_had_one_lifetime": 1.04}, "[001]": {"in_quanta_of_2e2_over_h_per_nm_of_width": 17.7, "per_area_of_the_cross_section_per_fOhm_m2": 1.22, "the_bulk's_per_fOhm_m2": 0.875, "over_the_bulk's": 1.39, "quanta_with_the_chemical_potential_shifted_by_eV": {"-0.2": 15.5, "-0.1": 15.8, "+0.1": 18.7, "+0.2": 19.5}, "conductivity_over_the_bulk's_if_all_states_had_one_lifetime": 1.11}}, "density_of_states_at_the_chemical_potential_per_eV_and_atom_of_the_conductor": 0.639, "the_bulk's_density_of_states": 0.37, "work_function_eV": 4.82, "excess_energy_eV_per_atom": 0.631, "excess_energy_per_nominal_surface_J_m2": 3.55}, "PBEsol": {"lengths_scaled_by": 0.9949, "ballistic_conductance_along": {"[1-1-1]": {"in_quanta_of_2e2_over_h_per_nm_of_width": 17.7, "per_area_of_the_cross_section_per_fOhm_m2": 1.23, "the_bulk's_per_fOhm_m2": 0.953, "over_the_bulk's": 1.29, "quanta_with_the_chemical_potential_shifted_by_eV": {"-0.2": 16.3, "-0.1": 16.6, "+0.1": 19.4, "+0.2": 20.7}, "conductivity_over_the_bulk's_if_all_states_had_one_lifetime": 1.0}, "[001]": {"in_quanta_of_2e2_over_h_per_nm_of_width": 18.5, "per_area_of_the_cross_section_per_fOhm_m2": 1.28, "the_bulk's_per_fOhm_m2": 0.989, "over_the_bulk's": 1.3, "quanta_with_the_chemical_potential_shifted_by_eV": {"-0.2": 16.2, "-0.1": 16.7, "+0.1": 20.1, "+0.2": 21.2}, "conductivity_over_the_bulk's_if_all_states_had_one_lifetime": 1.05}}, "density_of_states_at_the_chemical_potential_per_eV_and_atom_of_the_conductor": 0.7, "the_bulk's_density_of_states": 0.442, "work_function_eV": 4.88, "excess_energy_eV_per_atom": 0.633, "excess_energy_per_nominal_surface_J_m2": 3.6}, "RPBE": {"lengths_scaled_by": 1.008, "ballistic_conductance_along": {"[1-1-1]": {"in_quanta_of_2e2_over_h_per_nm_of_width": 16.8, "per_area_of_the_cross_section_per_fOhm_m2": 1.15, "the_bulk's_per_fOhm_m2": 0.862, "over_the_bulk's": 1.34, "quanta_with_the_chemical_potential_shifted_by_eV": {"-0.2": 15.6, "-0.1": 15.7, "+0.1": 18.4, "+0.2": 19.7}, "conductivity_over_the_bulk's_if_all_states_had_one_lifetime": 1.02}, "[001]": {"in_quanta_of_2e2_over_h_per_nm_of_width": 17.5, "per_area_of_the_cross_section_per_fOhm_m2": 1.2, "the_bulk's_per_fOhm_m2": 0.901, "over_the_bulk's": 1.33, "quanta_with_the_chemical_potential_shifted_by_eV": {"-0.2": 15.6, "-0.1": 15.7, "+0.1": 19.1, "+0.2": 20.2}, "conductivity_over_the_bulk's_if_all_states_had_one_lifetime": 1.07}}, "density_of_states_at_the_chemical_potential_per_eV_and_atom_of_the_conductor": 0.743, "the_bulk's_density_of_states": 0.428, "work_function_eV": 4.63, "excess_energy_eV_per_atom": 0.564, "excess_energy_per_nominal_surface_J_m2": 3.12}, "PBEsol+SOC": {"lengths_scaled_by": 0.9949, "ballistic_conductance_along": {"[1-1-1]": {"in_quanta_of_2e2_over_h_per_nm_of_width": 16.2, "per_area_of_the_cross_section_per_fOhm_m2": 1.12, "the_bulk's_per_fOhm_m2": 0.869, "over_the_bulk's": 1.29, "quanta_with_the_chemical_potential_shifted_by_eV": {"-0.2": 14.9, "-0.1": 15.2, "+0.1": 17.4, "+0.2": 18.1}, "conductivity_over_the_bulk's_if_all_states_had_one_lifetime": 0.969}, "[001]": {"in_quanta_of_2e2_over_h_per_nm_of_width": 16.2, "per_area_of_the_cross_section_per_fOhm_m2": 1.12, "the_bulk's_per_fOhm_m2": 0.89, "over_the_bulk's": 1.26, "quanta_with_the_chemical_potential_shifted_by_eV": {"-0.2": 14.6, "-0.1": 14.9, "+0.1": 17.7, "+0.2": 18.4}, "conductivity_over_the_bulk's_if_all_states_had_one_lifetime": 1.0}}, "density_of_states_at_the_chemical_potential_per_eV_and_atom_of_the_conductor": 0.687, "the_bulk's_density_of_states": 0.411}}, "agreement_on_the_conductance_per_area": {"[1-1-1]": {"range_across_methods_as_percent_of_their_mean": 9, "it_is": "above the bulk's in every method"}, "[001]": {"range_across_methods_as_percent_of_their_mean": 13, "it_is": "above the bulk's in every method"}}, "inside_the_film": {"about": "In r²SCAN. The shares of the conductance along [1-1-1] weigh each state by its projections on the atoms' spheres, which favour d orbitals.", "layers": 5, "spacings_of_the_top_layers_in_the_bulk_and_here_A": [[2.244, 2.16], [2.244, 2.249], [2.244, 2.249]], "percent_of_the_conductance_by_layer_from_the_top": [["W", 28.7], ["W", 13.9], ["W", 14.7], ["W", 13.9], ["W", 28.7]]}, "structure_in_r²SCAN": {"repeat_A": [[2.7477, 0.0, 0.0], [-0.9159, 2.5906, 0.0]], "currents'_directions": {"[1-1-1]": [1.0, 0.0, 0.0], "[001]": [0.577, 0.816, 0.0]}, "atoms_A": [["W", 0.0, 0.0, 7.59], ["W", 0.916, 1.295, 9.751], ["W", 0.0, 0.0, 12.0], ["W", 0.916, 1.295, 14.249], ["W", 0.0, 0.0, 16.41]]}, "run_times": ["r²SCAN relaxation of a bulk crystal, in VASP, 2 runs (1 atoms): 13 to 32 s each on 16 vCPUs (AMD EPYC, Intel Xeon).", "r²SCAN bands of a bulk crystal, in VASP (1 atoms): 272 s on 16 vCPUs (AMD EPYC).", "PBEsol relaxation of a bulk crystal, in VASP, 2 runs (1 atoms): 5 to 12 s each on 16 vCPUs (AMD EPYC).", "PBEsol bands of a bulk crystal, in VASP (1 atoms): 67 s on 16 vCPUs (Intel Xeon).", "RPBE relaxation of a bulk crystal, in VASP, 2 runs (1 atoms): 11 to 16 s each on 16 vCPUs (AMD EPYC, Intel Xeon).", "RPBE bands of a bulk crystal, in VASP (1 atoms): 48 s on 16 vCPUs (Intel Xeon).", "PBEsol bands with spin–orbit coupling of a bulk crystal, in VASP (1 atoms): 193 s on 16 vCPUs (Intel Xeon).", "PBEsol relaxation of a film, in VASP, 2 runs (5 atoms): 105 to 141 s each on 16 vCPUs (Intel Xeon).", "r²SCAN relaxation of a film, in VASP (5 atoms): 196 s on 16 vCPUs (AMD EPYC).", "r²SCAN single point of a film, in VASP, 2 runs (5 atoms): 658 to 683 s each on 16 vCPUs (Intel Xeon).", "r²SCAN bands of a film, in VASP (5 atoms): 1,572 s on 16 vCPUs (AMD EPYC).", "r²SCAN single point of a bulk crystal, in VASP (1 atoms): 51 s on 16 vCPUs (Intel Xeon).", "PBEsol bands of a film, in VASP (5 atoms): 620 s on 16 vCPUs (AMD EPYC).", "PBEsol single point of a bulk crystal, in VASP (1 atoms): 38 s on 16 vCPUs (Intel Xeon).", "RPBE bands of a film, in VASP (5 atoms): 706 s on 16 vCPUs (AMD EPYC).", "RPBE single point of a bulk crystal, in VASP (1 atoms): 40 s on 16 vCPUs (Intel Xeon).", "PBEsol bands with spin–orbit coupling of a film, in VASP (5 atoms): 2,676 s on 16 vCPUs (Intel Xeon)."]}